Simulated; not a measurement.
{"formula": "Li6CrI8", "space_group": "I4/mmm", "property": "relaxed structure and formation energy", "method": {"name": "r²SCAN+U+rVV10 (U = 1 eV on Cr)", "program": "our DFT code", "known_error": "On oxides and halides with a U in our tests, it missed measured formation enthalpies by 0.03 eV per atom and volumes by 2% on average. Its competing phases and elements may have used any of our builds. Put on one zero, their energies agreed within 0.13 meV per atom in nine of ten, but about one magnetic run in fifty ended in another state."}, "notes": ["A learned potential took the relaxation's first steps, and DFT finished it. No distortion of lower symmetry was looked for, except any that an order of spins or orbitals brings, so the crystal may be unstable against one.", "The values with spin–orbit coupling rest on a further run, with no atom moved and the spins started along c. All the others leave it out. In our tests on six compounds, our DFT code and VASP differed by 0.01 eV per atom on average in the coupling's effect on the formation energy.", "The hull is built from a list of measured and predicted phases of these elements, in the same method. Most of those were relaxed by a learned potential and then loosely by DFT, which in a few left the potential's cell as it was.", "The energies of the metals with a U, and of O₂, F₂ and Cl₂, each have a shift that is fitted to measured formation enthalpies.", "A label such as Li1 counts that element's sites, in the structure's order.", "The formation energy is relative to bcc Li, Cr's fitted energy and solid I₂.", "Our list of phases has no other structure of this formula, so none was compared.", "In our tests on five chlorides and bromides, the gap in r²SCAN with a U was up to 1.5 eV too narrow.", "r²SCAN+U+rVV10 can choose the wrong magnetic order, or give one to a crystal that really has none.", "With a U, an order of the d orbitals can distort a crystal far more than it really does."], "caution": "Some of these results are doubtful; see the notes after them.", "values": {"formation_energy_eV_per_atom": -1.199, "energy_above_hull_meV_per_atom": 7, "band_gap_eV": 0.72, "gap_is_direct": false, "least_direct_gap_eV": 0.91, "density_g_per_cm3": 4.39, "volume_Å3_per_atom": 27.98, "magnetic_order": "ferromagnetic", "kind_of_order_is_decided_in_this_method": true, "net_moment_μB_per_formula_unit": 4.0, "formation_energy_with_spin_orbit_eV_per_atom": -1.184, "band_gap_with_spin_orbit_eV": 0.68, "dimensions_of_bonding": 3, "is_polar": false, "nearest_neighbours_Å": {"Cr–I": 2.8, "Li–I": 2.95}, "neighbours": {"Li1": "6 I (4 at 2.95 and 2 at 3.02 Å) [LiI₆ octahedron, angles 84 to 96°]", "Li2": "6 I (4 at 2.95 and 2 at 3.02 Å) [LiI₆ octahedron]", "Cr": "6 I (4 at 2.80 and 2 at 3.13 Å) [CrI₆ octahedron, uneven bonds]", "I1": "6 Li (4 at 2.95 and 2 at 3.02 Å)", "I2": "4 Li at 2.95 Å and 1 Cr at 3.13 Å", "I3": "1 Cr at 2.80 Å and 4 Li (2 at 2.95 and 2 at 3.02 Å)"}, "lowest_mixture_of_other_formulas": [{"formula": "LiI", "space_group": "Fm-3m", "share_of_atoms": 0.8, "formation_energy_eV_per_atom": -1.365, "structure_is_from": "the Materials Project"}, {"formula": "CrI2", "space_group": "C2/m", "share_of_atoms": 0.2, "formation_energy_eV_per_atom": -0.569, "structure_is_from": "the Materials Project"}], "energy_above_that_mixture_meV_per_atom": 7}, "structure": {"cell": {"a": 8.337, "c": 12.077}, "sites": [["Li", "4c", 0, 0.5, 0], ["Li", "8f", 0.25, 0.25, 0.25], ["Cr", "2a", 0, 0, 0], ["I", "4d", 0, 0.5, 0.25], ["I", "4e", 0, 0, 0.2593], ["I", "8h", 0.2377, 0.2377, 0]], "relaxed_in": "r²SCAN+U+rVV10 (U = 1 eV on Cr)", "before_relaxation": {"source": "a calculated one from the Open Quantum Materials Database", "space_group": "Fm-3m", "cell": {"a": 11.836}, "sites": [["Li", "24d", 0, 0.25, 0.25], ["Cr", "4a", 0, 0, 0], ["I", "8c", 0.25, 0.25, 0.25], ["I", "24e", 0.2433, 0, 0]]}}, "notes_on_the_results": {"notes": ["The crystal's relaxation began in space group Fm-3m with 15 atoms in the primitive cell, and didn't keep that symmetry.", "Through its 6 I, each Li shares edges with 8 Li and 2 Cr, and corners with 6 Li (Li–I–Li 174 to 180°). Through its 6 I, Cr shares edges with 12 Li.", "The gap depends on the magnetic order: on the k-points of the final runs in r²SCAN+U+rVV10, an order with opposed spins at +2.9 meV per Cr has a gap about 0.3 eV wider than the given order's.", "Occupations of the d shells' natural orbitals, out of 1 for each spin, with U = 1 eV on Cr: Cr, majority 1.00 × 2, 0.99 × 2, 0.38 and minority 0.17, 0.09, 0.04, 0.03 × 2.", "The electrons with a U may settle in several states, and this is the lowest that a search found in this cell. The orbitals with a U have less symmetry than the starting structure, and the atoms were free to follow.", "The band gap is indirect, from Γ to the zone-boundary point k = (0.5, 0.5, 0.5). Both edges of the gap belong to the majority spin. The least direct gap within one spin lies at the zone-boundary point k = (0.5, 0.5, 0.5). Here k is in the reciprocal axes of the conventional cell."]}, "run_times": {"relaxation_and_ground_state": ["The learned potential PET-OMat, first guess at the structure, which DFT may not use (15 atoms): 6 s on 4 vCPUs (Intel Xeon).", "Our DFT code, r²SCAN+U+rVV10 single point (15 atoms, 3×3×3 k-mesh, spin-polarised): 53 s on 4 vCPUs (Intel Xeon).", "Our DFT code, r²SCAN+U+rVV10 search for the lowest filling of the orbitals, 3 runs (15 atoms, 2×2×2 k-mesh, spin-polarised, light settings): 23 s to 4.7 min each on 4 vCPUs (Intel Xeon), summing to 5.7 min.", "Our DFT code, r²SCAN+U+rVV10 single point, 10 runs (15 atoms, spin-polarised): from 13 s (3×3×3 k-mesh) to 35 s (4×4×4 k-mesh, light settings) on 4 vCPUs (Intel Xeon), summing to 3.4 min.", "Our DFT code, r²SCAN+U+rVV10 single point, 8 runs (spin-polarised): from 10 s (15 atoms, 128 k-points) to 5.6 min (60 atoms, 64 k-points) on 16 vCPUs (Intel Xeon), summing to 9.1 min.", "Our DFT code, r²SCAN+U+rVV10 relaxation, 4 runs (15 atoms, spin-polarised): from 20 s (4×4×4 k-mesh, 4 steps) to 32 s (256 k-points, 2 steps) on 16 vCPUs (Intel Xeon), summing to 1.7 min.", "Our DFT code, r²SCAN+U+rVV10 single point with band energies, 4 runs (15 atoms, spin-polarised): from 13 s (3×3×3 k-mesh, bands at 13 k-points) to 36 s (256 k-points, bands at 59 k-points) on 16 vCPUs (Intel Xeon), summing to 1.7 min.", "Our DFT code, r²SCAN+U+rVV10+SOC single point with band energies (15 atoms, 3×3×3 k-mesh, bands at 13 k-points): 25 s on 16 vCPUs (Intel Xeon).", "Together these used 4.1 vCPU-hours."]}}